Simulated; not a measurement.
{"formula": "V3Si", "space_group": "Pm-3n", "property": "relaxed structure and ground state", "method": {"name": "HSEsol", "program": "dft", "in_general": "The crystal is relaxed with density functional theory in a plane-wave PAW code, using HSEsol, a hybrid of PBEsol with a quarter of exact exchange at short range, with spin. DFT starts from a learned potential's guess (PET-MAD or PET-OMat) where that lies near the starting structure, and from the starting structure too where the guess goes far. A few collinear magnetic orders are tried wherever a moment survives, and the relaxation keeps the starting symmetry unless such an order lowers it. All this is at 0 K, for perfectly ordered crystals, without zero-point energy, spin–orbit coupling, a Hubbard U or long-range dispersion forces. Here r²SCAN relaxes each crystal first and searches its magnetic orders. HSEsol then relaxes it again on a coarser k-mesh, and its energy is corrected to the usual mesh by the change that r²SCAN shows between the two. In HSE06, where we tested it, that leaves an error of about 2 meV per atom in an insulator, and up to 20 in a metal. Where both functionals give a crystal no moments and a gap of over 0.15 eV, and r²SCAN shows that the coarser mesh displaces its structure, that is corrected in the same way.", "caveats": ["HSEsol keeps HSE06's screening length, which HSE06's authors chose partly by its agreement with 13 solids' measured band gaps."]}, "notes": ["HSEsol began from r²SCAN's result, and ran on a coarser k-mesh. Its energy is corrected to the usual mesh by the change that r²SCAN shows between the two, which in a metal leaves it uncertain by 5 to 20 meV per atom."], "values": {"volume_Å3_per_atom": 12.33, "density_g_per_cm3": 6.09, "formation_energy_eV_per_atom": -0.577, "band_gap_eV": 0.0, "magnetic_order": "ferromagnetic", "net_spin_moment_μB_per_formula_unit": 0.88, "largest_atomic_spin_moment_μB": 0.2}, "structure": {"cell": {"a": 4.621}, "sites": [["V", "6c", 0.25, 0, 0.5], ["Si", "2a", 0, 0, 0]], "relaxed_in": "HSEsol", "starting_structure": "a measured one from the Crystallography Open Database", "before_relaxation": {"space_group": "Pm-3n", "cell": {"a": 4.732}, "sites": [["V", "6c", 0.25, 0, 0.5], ["Si", "2a", 0, 0, 0]]}}, "measured": ["Measured at an unlisted temperature: a = 4.732 Å (Kitchingman et al., Journal of Applied Crystallography 12, 473, 1979; COD 2300555). The relaxed volume is 6.9% smaller."], "notes_on_the_results": {"notes": ["Relaxed V₃Si: space group Pm-3n, 8 atoms in the primitive cell, 12.33 Å³ per atom, 6.09 g/cm³", "Neighbours: V has 10 V (2 at 2.31 and 8 at 2.83 Å) and 4 Si at 2.58 Å. Si has 12 V at 2.58 Å [icosahedron].", "Formation energy: −0.577 eV per atom, from bcc V (space group Im-3m, ferromagnetic in the lowest state that our search found in HSEsol, unlike the real metal) and Si (space group Fd-3m).", "Magnetism: ferromagnetic, with a net moment of 0.88 μB per formula unit (μ₀M = 0.208 T). The moments within atomic spheres, whose radii are about 0.4 of each atom's shortest bond and so grow with it, are V 0.20 μB. This order is the lowest that a search in r²SCAN found from ten collinear starts. In r²SCAN itself, the best order with opposed spins lies 3.8 meV per V above parallel spins.", "r²SCAN had relaxed the crystal to 12.79 Å³ per atom.", "Band gap (HSEsol): none, so it is a metal."]}, "run_times": {"this_calculation": ["r²SCAN single point, 15 runs (8 atoms): from 4 s (500 k-points, light settings) to 1.9 min (500 k-points, spin-polarised, light settings) on 4 vCPUs, summing to 6.9 min.", "r²SCAN single point, 3 runs (16 atoms, spin-polarised, light settings): from 24 s (6×6×6 k-mesh) to 69 s (250 k-points) on 16 vCPUs (AMD EPYC), summing to 2.1 min.", "r²SCAN relaxation (8 atoms, 500 k-points, spin-polarised, 3 steps): 7 s on 16 vCPUs (AMD EPYC).", "HSEsol single point, 2 runs (8 atoms, 108 k-points): 11 s and 72 s (spin-polarised) on 16 vCPUs (AMD EPYC).", "HSEsol relaxation, 2 runs (8 atoms, 108 k-points, 4 steps): 35 s and 1.9 min (spin-polarised) on 16 vCPUs (AMD EPYC).", "Together these used 2.1 vCPU-hours."]}}